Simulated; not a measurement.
{"formula": "SrCu2SnSe4", "space_group": "I222", "property": "band gap under pressure", "method": {"name": "r²SCAN+rVV10, from cells of slightly less and more volume with the shape and atoms relaxed, at 0 K", "program": "dft", "known_error": "In our tests of r²SCAN on nine mostly stiff crystals without moments, the gap's dE/d ln V was on average 1.0 eV from the measured one and its dE/dP 7 meV per GPa, though a soft crystal's error per GPa can be many times that."}, "notes": ["The slopes leave out spin–orbit coupling, which can change them.", "The remaining notes are on the crystal's structure and ground state.", "r²SCAN+rVV10 puts Cu's and Ag's filled d levels too high, so such a compound's gap is typically 0.6 to 1.1 eV too narrow, and can close."], "caution": "Some of these results are doubtful; see the notes after them.", "structure": {"cell": {"a": 6.676, "b": 7.418, "c": 8.048}, "sites": [["Sr", "2a", 0, 0, 0], ["Cu", "4j", 0, 0.5, 0.1625], ["Sn", "2c", 0, 0, 0.5], ["Se", "8k", 0.2273, 0.1907, 0.3167]], "relaxed_in": "r²SCAN+rVV10", "starting_structure": "a calculated one from the Alexandria database"}, "values": {"gap_slope_with_pressure_meV_per_GPa": -94.4, "gap_slope_with_log_volume_eV": 3.15, "least_direct_gap_slope_with_log_volume_eV": 3.15, "hydrostatic_bulk_modulus_GPa": 33.3}, "ground_state": {"method": "r²SCAN+rVV10", "program": "dft", "energy_above_hull_meV_per_atom": 80, "band_gap_eV": 0.38, "band_gap_with_spin_orbit_eV": 0.39, "magnetic_order": "none"}, "notes_on_the_results": {"notes": ["With 1% less and more volume (steps of 0.01 in ln V), and the shape and atoms relaxed, the pressure changes by +0.34 and −0.33 GPa, which is a bulk modulus of 33.3 GPa. Each 1% of volume changes a by 0.10%, b by 0.52% and c by 0.37%.", "The r²SCAN+rVV10 gap changes by −32 meV when squeezed and by +31 meV when stretched, so dE/d ln V is 3.15 eV and dE/dP is −94.4 meV per GPa.", "The gap stays direct, so the least direct gap has nearly the same slope.", "Its elastic constants didn't settle whether the structure is mechanically stable, and these results are for it with its symmetry kept."]}, "run_times": {"this_property": ["r²SCAN+rVV10 relaxation in a fixed cell, 8 runs (8 atoms, 192 k-points): from 5 s (1 step) to 27 s (4 steps) on 16 vCPUs, summing to 1.7 min.", "r²SCAN+rVV10 single point with band energies, 3 runs (8 atoms, bands at 37 k-points): from 27 s (5×5×5 k-mesh) to 34 s (108 k-points) on 4 vCPUs (Intel Xeon), summing to 88 s.", "Together these used 33 vCPU-minutes."]}}